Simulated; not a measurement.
{"material": "amorphous Ca₀.₉Ti₀.₁O₁.₁ on 4H-SiC", "family": "amorphous insulators on GaN and silicon carbide", "design": {"channel": "4H-SiC", "host": "Ca", "guest": "Ti", "share": 0.1, "nitrogen": 0}, "what": "one cell of amorphous Ca₀.₉Ti₀.₁O₁.₁", "formula": "Ca48Ti5O58", "method": "Quenched from the melt with the learned potential PET-MAD, which also gave the vibrations, and relaxed with its cell in r²SCAN (our DFT code). The gap with vibrations is from one snapshot, so its difference from the gap at rest is noisy. A gap is at Γ. It passes over one filled level for every 20 anions, and up to as many empty ones that are spread over fewer than ten atoms. Our DFT code is version 0.2.0, and VASP is version 6.6.1, in our patched build r10. PET-MAD gives forces in two ways, as the gradient of its energy and by a quicker direct prediction, which needn't agree with it. This cell was quenched with the gradient, and the glasses in the method's own check against measurements with the direct forces. The optical permittivity is from r²SCAN in VASP.", "check_against_measurements": {"summary": "Barriers for holes were compared with 18 photoemission values from three groups, mostly of simple oxides on GaN. A change of insulator within one group's values was 0.63 eV off, against 1.03 eV for predicting no change, but among the metal oxides alone it was hardly better than predicting no change. Barriers for electrons failed the same check (1.6 eV off, no better than no change), and oxynitrides, the interface's own dipole and the other properties are unchecked.", "properties": {"barrier for holes": {"bar": "missed, with an error in a change of 0.63 eV, where 0.5 was allowed and predicting no change gives 1.03", "least_change_taken_as_resolved": "0.65 eV"}}, "failed": {"barrier for electrons": "an error in a change of 1.63 eV, against a bar of 0.50 and 1.60 for predicting no change"}}, "known_limit": "Against 12 measured cases on GaN and SiC, ten of this method's conduction edges were within about 0.8 eV, as often high as low. MgO's was about 3 eV too low, and that of an oxide of Al and Ti 1.5 eV too high. So a change in the barrier for electrons between insulators was no better than predicting none.", "caveats": ["By our own rule, a cell is partly crystallised if its cations' strongest Bragg peak is over half a perfect crystal's. Glassy ones have 0.15 to 0.4 of it, and some lie between.", "The hybrid's gaps of these glasses can miss those of real films by about 2 eV either way. Silica's is 9.9 eV against a measured 8.9 (Afanas'ev and Stesmans, 2000), and MgO's barriers on GaN are 2.3 eV for holes and 0.1 for electrons, against a measured 1.2 and 2.8 (Supardan and colleagues, 2019)."], "quench_ps": 14.4, "partly_crystallised": false, "density_g_cm3": 3.064, "optical_permittivity_zz": 3.455, "gap_ev": {"r2scan": 3.636, "hse06": 4.622, "dielectric_dependent_pbe0": 5.698, "dielectric_dependent_pbe0_with_vibrations": 5.45}, "cations": {"Ca": {"anions_around": 5.25, "median_bond_angstrom": 2.342}, "Ti": {"anions_around": 5.0, "median_bond_angstrom": 1.89}}, "largest_force_left_ev_angstrom": 0.037, "structure_from_learned_potential": {"lattice_angstrom": [[11.901, 0.0, 0.0], [0.0, 11.901, 0.0], [0.0, 0.0, 11.901]], "sites_fractional": [["Ca", 0.3415, 0.5004, 0.5355], ["O", 0.4701, 0.9084, 0.8248], ["Ti", 0.8213, 0.87, 0.2732], ["Ca", 0.4113, 0.7702, 0.7207], ["Ca", 0.3073, 0.1153, 0.1001], ["Ca", 0.5884, 0.9851, 0.1832], ["Ti", 0.9328, 0.8976, 0.7683], ["Ca", 0.1603, 0.9637, 0.5203], ["Ca", 0.4177, 0.0054, 0.6429], ["O", 0.1228, 0.2809, 0.7927], ["Ca", 0.082, 0.3033, 0.1978], ["O", 0.1706, 0.272, 0.0179], ["Ca", 0.2999, 0.2822, 0.8661], ["Ca", 0.7726, 0.4463, 0.6289], ["Ca", 0.959, 0.6147, 0.142], ["Ca", 0.0962, 0.4912, 0.3939], ["O", 0.5192, 0.4877, 0.8959], ["Ca", 0.6073, 0.6662, 0.5584], ["Ca", 0.4878, 0.077, 0.9065], ["O", 0.7272, 0.5449, 0.4591], ["O", 0.9384, 0.2609, 0.9253], ["O", 0.5095, 0.1413, 0.2681], ["O", 0.2936, 0.4748, 0.9319], ["Ca", 0.4726, 0.2647, 0.6296], ["O", 0.9714, 0.9023, 0.3572], ["O", 0.052, 0.1074, 0.581], ["Ca", 0.1656, 0.6174, 0.9311], ["O", 0.8266, 0.8104, 0.8318], ["O", 0.0005, 0.8595, 0.6291], ["O", 0.4685, 0.6207, 0.4202], ["O", 0.0492, 0.7559, 0.8432], ["O", 0.9594, 0.3505, 0.3346], ["O", 0.2252, 0.1578, 0.2617], ["Ca", 0.9631, 0.2493, 0.4903], ["Ca", 0.3688, 0.038, 0.3454], ["Ca", 0.8985, 0.9842, 0.5152], ["O", 0.6898, 0.33, 0.2942], ["Ca", 0.3245, 0.3869, 0.0949], ["O", 0.2269, 0.4226, 0.2606], ["O", 0.2802, 0.8461, 0.606], ["Ca", 0.5642, 0.2809, 0.1511], ["O", 0.7424, 0.4811, 0.8576], ["Ti", 0.6339, 0.5854, 0.8142], ["O", 0.7629, 0.0087, 0.2704], ["Ca", 0.9036, 0.6285, 0.7916], ["Ca", 0.5764, 0.5659, 0.0719], ["Ca", 0.7649, 0.7938, 0.0204], ["O", 0.478, 0.455, 0.191], ["Ca", 0.0644, 0.4293, 0.6767], ["O", 0.2299, 0.8927, 0.3332], ["Ca", 0.8755, 0.6761, 0.4896], ["O", 0.4205, 0.9691, 0.0848], ["O", 0.0373, 0.4931, 0.8548], ["Ca", 0.2944, 0.8426, 0.1505], ["O", 0.979, 0.0005, 0.8774], ["O", 0.5018, 0.5996, 0.7128], ["Ca", 0.2907, 0.2831, 0.3822], ["O", 0.1649, 0.9802, 0.0815], ["Ti", 0.0568, 0.3581, 0.9341], ["O", 0.445, 0.7057, 0.1444], ["O", 0.3024, 0.0983, 0.5105], ["O", 0.8315, 1.0, 0.6993], ["O", 0.7733, 0.5535, 0.1255], ["Ca", 0.8211, 0.4031, 0.0166], ["O", 0.7015, 0.2605, 0.0286], ["O", 0.4235, 0.2397, 0.0099], ["O", 0.9146, 0.8141, 0.1436], ["Ca", 0.6187, 0.3181, 0.8614], ["O", 0.5564, 0.8419, 0.6095], ["Ca", 0.0897, 0.022, 0.2529], ["Ca", 0.5702, 0.7335, 0.2918], ["Ca", 0.3506, 0.7815, 0.4424], ["Ca", 0.1313, 0.7258, 0.6696], ["O", 0.3703, 0.1533, 0.7539], ["O", 0.4918, 0.8898, 0.3497], ["Ca", 0.6258, 0.9436, 0.4688], ["Ca", 0.054, 0.1163, 0.0058], ["O", 0.2826, 0.6347, 0.7724], ["Ca", 0.3384, 0.5788, 0.2611], ["O", 0.6248, 0.6939, 0.9215], ["Ca", 0.0926, 0.7562, 0.3095], ["O", 0.0097, 0.4346, 0.0669], ["O", 0.6498, 0.1273, 0.8204], ["O", 0.224, 0.6364, 0.4134], ["Ca", 0.9717, 0.1695, 0.7503], ["Ca", 0.7709, 0.1029, 0.9588], ["O", 0.659, 0.9511, 0.9904], ["Ca", 0.0504, 0.8509, 0.0108], ["O", 0.9886, 0.5932, 0.6208], ["O", 0.6377, 0.3317, 0.6703], ["Ca", 0.2128, 0.2065, 0.6325], ["O", 0.9081, 0.3176, 0.6509], ["O", 0.448, 0.3543, 0.4638], ["Ca", 0.8179, 0.4734, 0.3051], ["O", 0.5632, 0.1005, 0.5593], ["Ca", 0.7224, 0.1642, 0.6485], ["O", 0.6942, 0.8149, 0.1905], ["Ti", 0.3837, 0.5173, 0.8092], ["O", 0.1783, 0.3693, 0.5245], ["Ca", 0.5047, 0.8294, 0.9928], ["Ca", 0.6083, 0.2081, 0.4116], ["Ca", 0.8285, 0.1907, 0.2717], ["O", 0.8023, 0.1467, 0.466], ["O", 0.146, 0.7095, 0.1103], ["O", 0.7606, 0.8151, 0.4141], ["Ca", 0.6606, 0.9114, 0.7759], ["O", 0.7293, 0.6298, 0.6969], ["O", 0.3561, 0.4044, 0.7136], ["O", 0.9749, 0.1444, 0.1671], ["O", 0.9629, 0.6152, 0.3295], ["Ca", 0.5668, 0.4602, 0.3686]]}, "structure_after_r2scan": {"lattice_angstrom": [[11.784, -0.008, -0.126], [-0.008, 11.922, 0.074], [-0.126, 0.074, 11.925]], "sites_fractional": [["Ca", 0.3364, 0.5002, 0.5321], ["O", 0.4802, 0.912, 0.8156], ["Ti", 0.8292, 0.8758, 0.2729], ["Ca", 0.4079, 0.7715, 0.7199], ["Ca", 0.3121, 0.116, 0.1002], ["Ca", 0.5888, 0.9809, 0.1833], ["Ti", 0.9376, 0.8929, 0.7706], ["Ca", 0.1524, 0.9623, 0.5148], ["Ca", 0.4122, 0.0048, 0.6446], ["O", 0.1214, 0.2772, 0.7935], ["Ca", 0.08, 0.3043, 0.1935], ["O", 0.1739, 0.2711, 0.0178], ["Ca", 0.3024, 0.284, 0.8662], ["Ca", 0.771, 0.448, 0.6303], ["Ca", 0.9666, 0.6143, 0.1446], ["Ca", 0.0921, 0.4906, 0.3939], ["O", 0.5244, 0.4844, 0.893], ["Ca", 0.5982, 0.6618, 0.5572], ["Ca", 0.491, 0.0787, 0.9072], ["O", 0.7223, 0.5502, 0.4566], ["O", 0.9373, 0.2609, 0.924], ["O", 0.5146, 0.1372, 0.2691], ["O", 0.2984, 0.4731, 0.9327], ["Ca", 0.4689, 0.2641, 0.6301], ["O", 0.9799, 0.9093, 0.3617], ["O", 0.0477, 0.1056, 0.583], ["Ca", 0.1667, 0.6125, 0.9327], ["O", 0.8319, 0.811, 0.8436], ["O", 0.9931, 0.8509, 0.6299], ["O", 0.463, 0.618, 0.4147], ["O", 0.0524, 0.7527, 0.8443], ["O", 0.9558, 0.3486, 0.3292], ["O", 0.2267, 0.1596, 0.2585], ["Ca", 0.9562, 0.2448, 0.4881], ["Ca", 0.3672, 0.0409, 0.3479], ["Ca", 0.8902, 0.9777, 0.5162], ["O", 0.6863, 0.3336, 0.2996], ["Ca", 0.3217, 0.3847, 0.0979], ["O", 0.2231, 0.4243, 0.2628], ["O", 0.2686, 0.8471, 0.6095], ["Ca", 0.5636, 0.2828, 0.1547], ["O", 0.7489, 0.4823, 0.853], ["Ti", 0.6344, 0.5863, 0.8138], ["O", 0.7759, 0.013, 0.2439], ["Ca", 0.9026, 0.6278, 0.7913], ["Ca", 0.5722, 0.5652, 0.069], ["Ca", 0.7672, 0.7844, 0.0303], ["O", 0.475, 0.457, 0.1897], ["Ca", 0.0599, 0.4243, 0.6745], ["O", 0.2321, 0.8955, 0.3333], ["Ca", 0.8723, 0.6796, 0.4907], ["O", 0.4242, 0.9707, 0.0736], ["O", 0.0386, 0.4906, 0.8492], ["Ca", 0.3029, 0.8465, 0.1553], ["O", 0.9933, 0.9968, 0.8733], ["O", 0.4992, 0.6007, 0.7125], ["Ca", 0.2828, 0.2824, 0.3865], ["O", 0.1686, 0.98, 0.0832], ["Ti", 0.0581, 0.3564, 0.9299], ["O", 0.4489, 0.7072, 0.1372], ["O", 0.2986, 0.1011, 0.51], ["O", 0.8335, 0.9984, 0.7021], ["O", 0.7769, 0.5582, 0.1213], ["Ca", 0.8271, 0.4088, 0.0159], ["O", 0.7088, 0.2655, 0.0426], ["O", 0.4279, 0.2396, 0.0108], ["O", 0.9242, 0.8157, 0.1486], ["Ca", 0.6283, 0.3179, 0.8637], ["O", 0.5164, 0.8294, 0.5756], ["Ca", 0.0887, 0.0242, 0.2479], ["Ca", 0.5672, 0.7307, 0.2897], ["Ca", 0.3554, 0.7847, 0.4503], ["Ca", 0.1295, 0.7225, 0.6696], ["O", 0.3717, 0.1534, 0.757], ["O", 0.4884, 0.8901, 0.3334], ["Ca", 0.6153, 0.9413, 0.4681], ["Ca", 0.0614, 0.1158, 0.0007], ["O", 0.2822, 0.6355, 0.7759], ["Ca", 0.3302, 0.5833, 0.2581], ["O", 0.6254, 0.6924, 0.9218], ["Ca", 0.0937, 0.7596, 0.312], ["O", 0.0166, 0.439, 0.0622], ["O", 0.6645, 0.1292, 0.8325], ["O", 0.2209, 0.6362, 0.4175], ["Ca", 0.9676, 0.1629, 0.7511], ["Ca", 0.7807, 0.1075, 0.9857], ["O", 0.6643, 0.9466, 0.9947], ["Ca", 0.0563, 0.8489, 0.0106], ["O", 0.981, 0.5868, 0.6206], ["O", 0.6364, 0.3295, 0.6717], ["Ca", 0.208, 0.2028, 0.6345], ["O", 0.9011, 0.3114, 0.647], ["O", 0.4431, 0.3532, 0.4644], ["Ca", 0.8137, 0.478, 0.3053], ["O", 0.5618, 0.0967, 0.5649], ["Ca", 0.7232, 0.1635, 0.6517], ["O", 0.702, 0.8097, 0.2006], ["Ti", 0.3841, 0.5172, 0.8079], ["O", 0.1723, 0.3664, 0.5247], ["Ca", 0.5049, 0.8294, 0.9861], ["Ca", 0.6089, 0.2085, 0.4161], ["Ca", 0.8247, 0.1969, 0.2634], ["O", 0.795, 0.1417, 0.461], ["O", 0.1545, 0.7062, 0.1158], ["O", 0.7695, 0.8366, 0.4229], ["Ca", 0.6753, 0.9279, 0.8003], ["O", 0.7263, 0.6344, 0.6955], ["O", 0.3532, 0.4051, 0.7127], ["O", 0.9711, 0.147, 0.1553], ["O", 0.9603, 0.6177, 0.3314], ["Ca", 0.56, 0.4597, 0.3681]]}, "run_times": ["r²SCAN and HSE06 on the channel's crystal in our DFT code (8 atoms): 8 s on 16 vCPUs (Intel Xeon).", "melt and quench of the insulator on the channel with PET-MAD, 10 runs (283 atoms): 867 to 1,650 s each on 16 vCPUs (AMD EPYC, Intel Xeon).", "r²SCAN relaxation of the stack in our DFT code, 10 runs (379 atoms): 303 to 1,277 s each on 16 vCPUs (AMD EPYC, Intel Xeon).", "melt, quench and vibrations of the glass with PET-MAD, on its energy's gradient, 6 runs (111 atoms): 3,453 to 3,597 s each on 4 vCPUs (AMD EPYC).", "r²SCAN relaxation of the glass in our DFT code, 6 runs (111 atoms): 233 to 575 s each on 16 vCPUs (AMD EPYC, Intel Xeon).", "levels of the glass in our DFT code, once with HSE06 and twice with dielectric-dependent PBE0, 6 runs (111 atoms): 290 to 539 s each on 16 vCPUs (AMD EPYC, Intel Xeon)."]}